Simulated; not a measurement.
{"formula": "CaAgSb", "space_group": "Pnma", "property": "dielectric response", "method": {"name": "r²SCAN perturbation theory, at 0 K", "program": "dft", "known_error": "In our tests against measurements, in r²SCAN, electronic permittivities over 5, in transition metals' compounds, were typically 16% too high (12 crystals), and static ones from 20 to 40 were 16% off (20, mostly measured at room temperature)."}, "notes": ["The indices and the reflectance, at normal incidence, hold well below the gap and above the vibrations, and the polarisability is by Clausius and Mossotti's relation. A single permittivity is a mean over directions, and the single index and the reflectance follow from the mean electronic permittivity. The principal indices are listed lowest first, and the birefringence is their spread.", "Tensors have x along a and y in the plane of a and b, and a Born tensor is that of the atom at its site's listed position, with a row for each direction of the field.", "The listed frequencies are harmonic, at Γ and transverse, with each degenerate set given once. Stability away from Γ wasn't calculated.", "The values leave out spin–orbit coupling.", "The remaining notes are on the crystal's structure and ground state.", "A real form can lie above another if it is made at high pressure or temperature. DFT can also misrank two forms, as r²SCAN puts rutile above anatase, and hcp Co above bcc."], "caution": "Some of these results are doubtful; see the notes after them.", "structure": {"cell": {"a": 7.713, "b": 4.586, "c": 8.47}, "sites": [["Ca", "4c", 0.0223, 0.25, 0.1932], ["Ag", "4c", 0.1382, 0.25, 0.5634], ["Sb", "4c", 0.2566, 0.25, 0.8847]], "relaxed_in": "r²SCAN", "starting_structure": "a measured one from the Crystallography Open Database"}, "values": {"static_permittivity": 20.3, "electronic_permittivity": 13.8, "ionic_permittivity": 6.44, "refractive_index": 3.72, "principal_refractive_indices": [3.644, 3.672, 3.84], "birefringence": 0.196, "reflectance_below_the_gap": 0.332, "electronic_polarisability_Å3_per_formula_unit": 14.5, "static_permittivity_tensor": [[20.8, 0, 0], [0, 19.2, 0], [0, 0, 20.8]], "electronic_permittivity_tensor": [[13.3, 0, 0], [0, 13.5, 0], [0, 0, 14.7]], "born_charges_e": [{"site": "Ca", "mean": 2.32, "tensor": [[2.42, 0, -0.13], [0, 2.36, 0], [0.14, 0, 2.18]]}, {"site": "Ag", "mean": 0.84, "tensor": [[0.83, 0, 0.2], [0, 0.8, 0], [0.05, 0, 0.9]]}, {"site": "Sb", "mean": -3.16, "tensor": [[-3.25, 0, 0.26], [0, -3.16, 0], [0.02, 0, -3.08]]}], "infrared_active_frequencies_cm-1": [56, 61, 89, 99, 106, 125, 129, 157, 161, 162, 164, 211], "permittivity_that_each_adds": [0.02, 0.31, 0.12, 0.0, 0.06, 0.34, 0.79, 0.41, 1.21, 1.34, 1.83, 0.0], "other_optical_frequencies_cm-1": [38, 46, 48, 52, 55, 64, 91, 93, 106, 116, 118, 121, 128, 130, 147, 153, 157, 174, 175, 182, 197], "highest_polar_longitudinal_frequency_cm-1": 211}, "ground_state": {"method": "r²SCAN", "program": "dft", "energy_above_hull_meV_per_atom": 7, "magnetic_order": "none"}, "notes_on_the_results": {"notes": ["The k-mesh may be coarse for the vibrations. It wasn't refined further, since a small error in their forces would change the static permittivity by under 4%.", "The least direct gap is only 0.57 eV in r²SCAN, whose gaps are usually too narrow, so the electronic permittivity and the figures that follow from it may be too large. In our tests r²SCAN's ε∞ was 7% above measurement in GaAs, but 29% in Cu₂O, whose band edge has d states.", "Of the 6.44 that the ions add to the mean permittivity, 1.83 comes from the vibration at 164 cm⁻¹ (kinetic energy 70% Ca and 30% Sb), 1.34 from that at 162 cm⁻¹ (69% Ca and 30% Sb) and 1.21 from that at 161 cm⁻¹ (77% Ca and 19% Sb). The lowest vibration that adds 0.1 or more is at 61 cm⁻¹ (61% Ag and 29% Sb), and adds 0.31. The polar vibrations' mean frequency, weighted by what each adds and taken over inverse squares, is 134 cm⁻¹.", "The lowest optical vibration's kinetic energy is 70% Ag and 26% Sb, and the highest one's 98% Ca.", "With so narrow a gap the electronic permittivity can be far off.", "The structure's symmetry forbids piezoelectricity.", "The remaining notes are on the crystal's structure and ground state.", "The crystal lies 7 meV per atom above another structure of this formula, one built by analogy with a form of CaAgAs, in space group P-62m.", "In r²SCAN, a gap as narrow as this crystal's is often half the real one, or less."]}, "run_times": {"this_property": ["r²SCAN DFPT Γ-point phonons, permittivity and Born charges with their ground state (12 atoms, 144 k-points, further k-points of its own for the field's response): 4.0 min on 16 vCPUs (AMD EPYC)."]}}